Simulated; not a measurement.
{"formula": "NaU2O2Br6", "space_group": "Immm", "property": "one free layer's structure and bands, and the energy to peel it off the crystal", "method": {"name": "r²SCAN+rVV10, with HSE06 for the gap that is marked so", "program": "dft", "known_error": "Layers with moments or a Hubbard U are all but untested against measurement, and in our tests of r²SCAN+rVV10 on others its exfoliation energies lay within the wide scatter of measurements for three crystals and 35% under the one measurement for a fourth, the gaps of 11 monolayers were on average a fifth narrower than tunnelling spectra give on a substrate (which itself narrows them), and the ionisation energies of three dichalcogenides were within 0.15 eV of the usual values on a substrate, so that with the narrow gaps their affinities came out 0.4 to 0.6 eV too large, while wide-gap BN's ionisation energy was 1.5 eV too small. Those tests were all without HSE06."}, "notes": ["The gap is called direct or indirect in the zone of the layer's magnetic cell.", "The f electrons may fill other orbitals in each run in HSE06 or with spin–orbit coupling, which isn't checked, so those gaps are less sure.", "The layer's other figures leave out spin–orbit coupling.", "The free layer keeps the order of spins that it has within the crystal, and no other was tried.", "The shortest contact between the crystal's layers is Br–Br.", "The layer was relaxed with about 14 Å of vacuum between its images, keeping its symmetry, and wasn't tested for distortions or unstable vibrations. Its cell is converged to about 0.3% by its stress, with any steps made between relaxations in fixed cells.", "The space group and the ground state are the bulk crystal's, as are the sizes of the errors in the later notes, though their warnings about the method hold for the layer too.", "The remaining notes are on the crystal's structure and ground state.", "A partly filled 5f shell has several states in r²SCAN, and a calculation can end in one that is up to 0.1 eV per atom above the lowest, with another gap and another ranking of the magnetic orders.", "The ground state's moments on uranium are the spins alone, without the orbital moments that spin–orbit coupling brings. The real moments on uranium, and their order, may be quite different, or they may vanish.", "r²SCAN puts the filled 5f levels of uranium too high and the empty ones too low, so the real gap may be much wider than r²SCAN's, as it was by 1.5 to 2 eV in our tests of three dioxides.", "r²SCAN+rVV10 can choose the wrong magnetic order, or give one to a crystal that really has none."], "caution": "Some of these results are doubtful; see the notes after them.", "structure": {"free_layer": {"layer_group_in_its_standard_setting": "pmmm", "cell": {"a": 8.215, "b": 12.57, "gamma": 109.07}, "columns": ["element", "x", "y", "height_Å", "moment_within_its_sphere_μB"], "atoms": [["Na", 0.0, 0.0, 0.0, 0.0], ["Na", 0.5, 0.0, 0.0, 0.0], ["U", 0.0908, 0.6816, 0.0, -1.26], ["U", 0.4092, 0.3184, 0.0, 1.26], ["U", 0.5908, 0.6816, 0.0, 1.26], ["U", 0.9092, 0.3184, 0.0, -1.26], ["O", 0.1609, 0.3218, 0.0, 0.0], ["O", 0.3391, 0.6782, 0.0, 0.0], ["O", 0.6609, 0.3218, 0.0, 0.0], ["O", 0.8391, 0.6782, 0.0, 0.0], ["Br", 0.0, 0.5, -1.9, 0.04], ["Br", 0.5, 0.5, -1.9, -0.04], ["Br", 0.1742, 0.8483, -1.886, 0.03], ["Br", 0.3258, 0.1517, -1.886, -0.03], ["Br", 0.6742, 0.8483, -1.886, -0.03], ["Br", 0.8258, 0.1517, -1.886, 0.03], ["Br", 0.1742, 0.8483, 1.886, 0.03], ["Br", 0.3258, 0.1517, 1.886, -0.03], ["Br", 0.6742, 0.8483, 1.886, -0.03], ["Br", 0.8258, 0.1517, 1.886, 0.03], ["Br", 0.0, 0.5, 1.9, 0.04], ["Br", 0.5, 0.5, 1.9, -0.04]], "relaxed_in": "r²SCAN+rVV10"}, "bulk_crystal": {"cell": {"a": 4.107, "b": 11.948, "c": 12.91}, "sites": [["Na", "2a", 0, 0, 0], ["U", "4h", 0, 0.1812, 0.5], ["O", "4g", 0, 0.3218, 0], ["Br", "4i", 0, 0, 0.3546], ["Br", "8l", 0, 0.3485, 0.3546]], "relaxed_in": "r²SCAN+rVV10", "starting_structure": "a calculated one, made by putting other elements into a structure from the Materials Project or the Crystallography Open Database and relaxing it with the learned potential PET-OMat"}}, "values": {"exfoliation_energy_meV_per_Å2": 12.4, "exfoliation_energy_meV_per_atom": 55, "layer_band_gap_eV": 0.53, "layer_gap_is_direct": true, "layer_valence_top_at": "Γ", "layer_conduction_bottom_at": "Γ", "layer_band_gap_hse06_eV": 1.29, "layer_band_gap_with_spin_orbit_eV": 0.48, "layer_ionisation_energy_eV": 5.99, "layer_electron_affinity_eV": 5.47, "layer_magnetic_order": "antiferromagnetic", "layer_thickness_between_outermost_nuclei_Å": 3.8, "layer_strain_when_freed_percent": {"least": -0.6, "greatest": 0.0}, "layer_spacing_in_the_crystal_Å": 6.45, "shortest_contact_between_layers_Å": 3.85}, "ground_state": {"method": "r²SCAN+rVV10", "program": "dft", "energy_above_hull_meV_per_atom": 23, "magnetic_order": "antiferromagnetic"}, "notes_on_the_results": {"notes": ["Where the edges lie is less sure than the gap, since other valleys may come close.", "In HSE06, by the DFT code, at the same positions and without spin–orbit coupling, the layer's gap is 1.29 eV. That is from a start with the d or f orbitals filled another way, which ends 4 meV per atom below the usual start, with no atom moved. The crystal's gap in HSE06 is 1.41 eV.", "In the DFT code's r²SCAN+rVV10, the layer's gap is 0.48 eV with spin–orbit coupling and 0.53 eV without. The gaps alone don't show whether it has inverted the bands. The run with the coupling was started with the spins along the layer's normal.", "The cell given is the layer's magnetic one, with 2 times the area of its chemical cell.", "The layer keeps about the crystal's gap, which suggests that its f electrons fill the same orbitals. If they don't, the exfoliation energy may be far off."]}, "run_times": {"this_property": ["r²SCAN+rVV10 single point, 7 runs (22 atoms, spin-polarised): from 15 s (16 k-points, cell with vacuum) to 47 s (96 k-points) on 16 vCPUs, summing to 2.8 min.", "r²SCAN+rVV10 relaxation in a fixed cell, 4 runs (22 atoms, 16 k-points, spin-polarised, cell with vacuum): from 21 s to 29 s (both of those: 5 steps) on 16 vCPUs (AMD EPYC), summing to 95 s.", "r²SCAN+rVV10 single point with band energies, 5 runs (22 atoms, spin-polarised, cell with vacuum): from 24 s (12 k-points, bands at 11 k-points) to 51 s (16 k-points, bands at 31 k-points) on 16 vCPUs, summing to 3.2 min.", "HSE06 single point with band energies, 3 runs (22 atoms, spin-polarised): from 6.8 min (12 k-points, bands at 1 k-point) to 34 min (3 k-points, bands at 3 k-points, cell with vacuum) on 32 vCPUs (Intel Xeon), summing to 70 min.", "HSE06 single point with band energies (22 atoms, 12 k-points, bands at 1 k-point, spin-polarised): 4.8 min on 16 vCPUs (AMD EPYC).", "PBEsol+U single point, 4 runs (22 atoms, spin-polarised): from 33 s (9 k-points) to 93 s (3 k-points, cell with vacuum) on 4 vCPUs, summing to 3.5 min.", "PBEsol+U search for the lowest filling of the orbitals, 2 runs (22 atoms, spin-polarised, light settings): 5.5 min (9 k-points) and 8.0 min (3 k-points, cell with vacuum) on 4 vCPUs.", "r²SCAN+rVV10+SOC single point with band energies, 2 runs (22 atoms, 12 k-points, cell with vacuum): 77 s (with a search for the band edges over many further k-points) and 95 s (bands at 11 k-points) on 16 vCPUs (Intel Xeon).", "Together these used 42 vCPU-hours."]}}